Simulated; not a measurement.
{"formula": "MgO", "space_group": "Fm-3m", "property": "relaxed structure and ground state", "method": {"name": "PBEsol", "program": "dft", "in_general": "The crystal is relaxed with density functional theory in a plane-wave PAW code, using PBEsol, a GGA functional, with spin. DFT starts from a learned potential's guess (PET-MAD or PET-OMat) where that lies near the starting structure, and from the starting structure too where the guess goes far. A few collinear magnetic orders are tried wherever a moment survives, and the relaxation keeps the starting symmetry unless such an order lowers it. All this is at 0 K, for perfectly ordered crystals, without zero-point energy, spin–orbit coupling, a Hubbard U or long-range dispersion forces."}, "values": {"volume_Å3_per_atom": 9.36, "density_g_per_cm3": 3.58, "formation_energy_eV_per_atom": -2.767, "band_gap_eV": 4.62, "least_direct_gap_eV": 4.62, "magnetic_order": "none"}, "structure": {"cell": {"a": 4.214}, "sites": [["Mg", "4a", 0, 0, 0], ["O", "4b", 0.5, 0.5, 0.5]], "relaxed_in": "PBEsol", "starting_structure": "a measured one from the Crystallography Open Database", "before_relaxation": {"space_group": "Fm-3m", "cell": {"a": 4.212}, "sites": [["Mg", "4a", 0, 0, 0], ["O", "4b", 0.5, 0.5, 0.5]]}}, "measured": ["Measured at 298 K: a = 4.212 Å (Fiquet et al., Physics and Chemistry of Minerals, 1999; COD 9006768). The relaxed volume is 0.1% larger."], "notes_on_the_results": {"notes": ["Relaxed MgO: space group Fm-3m, 2 atoms in the primitive cell, 9.36 Å³ per atom, 3.58 g/cm³", "Neighbours: Mg has 6 O at 2.11 Å [MgO₆ octahedron]. O has 6 Mg at 2.11 Å. The shortest Mg–Mg distance is 2.98 Å.", "Formation energy: −2.767 eV per atom, from hcp Mg (space group P6_3/mmc) and O₂ molecules.", "Magnetism: no moments survive from a start with parallel spins.", "Band gap (PBEsol): 4.62 eV, direct, at Γ."]}, "run_times": {"this_calculation": ["PBEsol single point, 2 runs (2 atoms): 1 s (8×8×8 k-mesh, spin-polarised) and 1 s (2,000 k-points) on 4 vCPUs (Intel Xeon).", "PBEsol relaxation (2 atoms, 8×8×8 k-mesh, 4 steps): 1 s on 4 vCPUs (Intel Xeon).", "PBEsol single point with band energies, 2 runs (2 atoms, 8×8×8 k-mesh): 1 s (bands at 108 k-points) and 3 s (bands at 2 k-points) on 4 vCPUs (Intel Xeon).", "Together these used 28 vCPU-seconds."]}}